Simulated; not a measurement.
{"material": "amorphous Hf₀.₉Y₀.₁O₁.₉₅ on Ge", "family": "amorphous insulators on silicon, germanium and other cubic channels", "design": {"channel": "Ge", "host": "Hf", "guest": "Y", "share": 0.1, "nitrogen": 0}, "what": "one cell of amorphous Hf₀.₉Y₀.₁O₁.₉₅", "formula": "Hf32Y4O70", "method": "Quenched from the melt with the learned potential PET-MAD, which also gave the vibrations, and relaxed with its cell in r²SCAN (our DFT code). The gap with vibrations is from one snapshot, so its difference from the gap at rest is noisy. A gap is at Γ. It passes over one filled level for every 20 anions, and up to as many empty ones that are spread over fewer than ten atoms. The optical permittivity is from r²SCAN in VASP.", "check_against_measurements": {"summary": "This method failed its check, against internal photoemission from one group on 12 channels and photoemission from seven groups on silicon. Between channels, a change in the insulator's conduction edge over the channel's valence edge was 0.68 eV off (root mean square), where 0.5 was allowed and predicting no change gives 0.70. A change of insulator was 0.69 eV off for electrons, against 0.64, and 0.87 for holes, against 0.92. Without silica, both were about twice as far off as predicting no change. Against internal photoemission, the conduction edges of insulators other than silica lay 0.5 eV too low on silicon, on average, and 0.5 eV too high on germanium. Barriers for holes were 0.7 eV too high on average, and Al₂O₃'s and HfO₂'s on silicon 0.9 to 2.3 eV too high. Nine of the alloy channels weren't compared, SiGe among them. The channel's gap, which the barrier for electrons subtracts, is unchecked, as are the density, the permittivity and the bonds.", "properties": {}}, "caveats": ["By our own rule, a cell is partly crystallised if its cations' strongest Bragg peak is over half a perfect crystal's. Glassy ones have 0.15 to 0.4 of it, and some lie between.", "The hybrid's gaps of these glasses can miss those of real films by about 2 eV either way. Silica's is 9.9 eV against a measured 8.9 (Afanas'ev and Stesmans, 2000)."], "quench_ps": 13.8, "partly_crystallised": false, "density_g_cm3": 8.15, "optical_permittivity_zz": 3.897, "gap_ev": {"r2scan": 4.569, "hse06": 5.64, "dielectric_dependent_pbe0": 6.456, "dielectric_dependent_pbe0_with_vibrations": 6.243}, "cations": {"Hf": {"anions_around": 6.125, "median_bond_angstrom": 2.1}, "Y": {"anions_around": 6.75, "median_bond_angstrom": 2.328}}, "largest_force_left_ev_angstrom": 0.026, "structure_from_learned_potential": {"lattice_angstrom": [[11.344, 0.0, 0.0], [0.0, 11.344, 0.0], [0.0, 0.0, 11.344]], "sites_fractional": [["O", 0.4186, 0.0846, 0.3186], ["O", 0.1215, 0.0441, 0.6031], ["O", 0.2016, 0.0402, 0.169], ["O", 0.2942, 0.5857, 0.3265], ["O", 0.7452, 0.8596, 0.4843], ["O", 0.6028, 0.4279, 0.0711], ["Hf", 0.6879, 0.2791, 0.0222], ["Hf", 0.0444, 0.6681, 0.6414], ["Hf", 0.6706, 0.5937, 0.0587], ["Hf", 0.5784, 0.0897, 0.2186], ["Hf", 0.1139, 0.5875, 0.9169], ["Hf", 0.0257, 0.7696, 0.1965], ["Hf", 0.8613, 0.5906, 0.342], ["O", 0.7394, 0.2357, 0.4765], ["O", 0.5974, 0.2631, 0.2737], ["O", 0.7644, 0.601, 0.2017], ["Hf", 0.0526, 0.1079, 0.2247], ["O", 0.3419, 0.9157, 0.7155], ["O", 0.512, 0.215, 0.0643], ["Hf", 0.9648, 0.3262, 0.0536], ["O", 0.8202, 0.3573, 0.6754], ["O", 0.5522, 0.3846, 0.5362], ["Y", 0.5, 0.6073, 0.7392], ["Hf", 0.4661, 0.3755, 0.1786], ["O", 0.9065, 0.6407, 0.5298], ["O", 0.8173, 0.768, 0.7315], ["O", 0.1446, 0.1635, 0.3941], ["O", 0.4199, 0.7849, 0.2798], ["O", 0.691, 0.5444, 0.6665], ["Y", 0.1732, 0.4497, 0.2262], ["Y", 0.2549, 0.0985, 0.7226], ["Hf", 0.8651, 0.7348, 0.9028], ["O", 0.8876, 0.7718, 0.3157], ["Hf", 0.4147, 0.093, 0.9615], ["O", 0.728, 0.1246, 0.9246], ["O", 0.4597, 0.001, 0.1179], ["O", 0.9645, 0.1439, 0.0576], ["O", 0.8455, 0.4095, 0.3844], ["Hf", 0.3212, 0.7316, 0.4213], ["O", 0.8735, 0.0279, 0.528], ["O", 0.8205, 0.5638, 0.9578], ["O", 0.0656, 0.288, 0.1998], ["O", 0.9695, 0.6112, 0.801], ["Hf", 0.3473, 0.672, 0.1456], ["O", 0.3585, 0.8389, 0.0546], ["O", 0.0273, 0.5974, 0.2593], ["O", 0.9284, 0.9447, 0.1694], ["Hf", 0.7698, 0.2033, 0.7724], ["O", 0.3384, 0.4894, 0.1201], ["O", 0.6121, 0.5573, 0.8791], ["Hf", 0.7546, 0.4718, 0.8176], ["O", 0.139, 0.2587, 0.6688], ["O", 0.4551, 0.7656, 0.8507], ["Hf", 0.2188, 0.4105, 0.663], ["O", 0.3269, 0.309, 0.2707], ["O", 0.113, 0.5183, 0.5875], ["O", 0.3753, 0.1888, 0.5885], ["O", 0.7047, 0.764, 0.9777], ["O", 0.2826, 0.9148, 0.4141], ["O", 0.0048, 0.8471, 0.6221], ["Hf", 0.3259, 0.9382, 0.2324], ["O", 0.524, 0.9889, 0.5582], ["O", 0.1663, 0.7301, 0.7895], ["O", 0.1867, 0.4666, 0.8237], ["O", 0.5242, 0.9796, 0.8894], ["O", 0.6319, 0.186, 0.6605], ["Hf", 0.7794, 0.2579, 0.3024], ["Hf", 0.6783, 0.0591, 0.5326], ["Hf", 0.5215, 0.9087, 0.7111], ["Hf", 0.8804, 0.9442, 0.7054], ["O", 0.4167, 0.6331, 0.532], ["O", 0.2496, 0.6692, 0.9919], ["Hf", 0.8262, 0.0169, 0.0392], ["Y", 0.0021, 0.1841, 0.5494], ["O", 0.6355, 0.3294, 0.8365], ["Hf", 0.7277, 0.4159, 0.5301], ["O", 0.5187, 0.6828, 0.0912], ["Hf", 0.2894, 0.8249, 0.8774], ["O", 0.9182, 0.1215, 0.7292], ["O", 0.7059, 0.5824, 0.4476], ["O", 0.2, 0.7842, 0.2213], ["Hf", 0.5468, 0.8499, 0.0228], ["O", 0.3993, 0.4387, 0.7029], ["O", 0.1705, 0.7377, 0.5163], ["Hf", 0.7391, 0.7087, 0.5732], ["O", 0.0744, 0.4646, 0.0454], ["O", 0.5138, 0.4879, 0.2985], ["O", 0.3992, 0.2012, 0.8241], ["O", 0.843, 0.3253, 0.9112], ["O", 0.6703, 0.9482, 0.1123], ["O", 0.9056, 0.1361, 0.3288], ["O", 0.2665, 0.0117, 0.9083], ["Hf", 0.4878, 0.2838, 0.6904], ["O", 0.8197, 0.3541, 0.1421], ["O", 0.0383, 0.9433, 0.3533], ["O", 0.7393, 0.1526, 0.1453], ["Hf", 0.8528, 0.9424, 0.3612], ["Hf", 0.3118, 0.2012, 0.4123], ["Hf", 0.1252, 0.9097, 0.4979], ["O", 0.7083, 0.9853, 0.7019], ["O", 0.2927, 0.3753, 0.4839], ["O", 0.5822, 0.7585, 0.6502], ["O", 0.8865, 0.9219, 0.8939], ["O", 0.6905, 0.0374, 0.3479], ["O", 0.001, 0.7286, 0.0249], ["Hf", 0.4281, 0.4808, 0.446]]}, "structure_after_r2scan": {"lattice_angstrom": [[11.24, -0.0, -0.192], [-0.0, 11.719, 0.131], [-0.192, 0.131, 11.121]], "sites_fractional": [["O", 0.423, 0.0809, 0.3158], ["O", 0.1052, 0.0378, 0.6244], ["O", 0.193, 0.0213, 0.176], ["O", 0.3014, 0.5824, 0.3248], ["O", 0.7421, 0.8336, 0.459], ["O", 0.6136, 0.4283, 0.0765], ["Hf", 0.6922, 0.2807, 0.0265], ["Hf", 0.0471, 0.6693, 0.6379], ["Hf", 0.6659, 0.5965, 0.057], ["Hf", 0.5835, 0.0907, 0.2164], ["Hf", 0.1231, 0.5819, 0.9129], ["Hf", 0.038, 0.734, 0.1987], ["Hf", 0.8606, 0.591, 0.3497], ["O", 0.7573, 0.2379, 0.4913], ["O", 0.6017, 0.2583, 0.2789], ["O", 0.772, 0.6078, 0.1979], ["Hf", 0.0533, 0.1032, 0.2307], ["O", 0.331, 0.922, 0.7051], ["O", 0.519, 0.2132, 0.064], ["Hf", 0.9735, 0.3238, 0.0564], ["O", 0.8109, 0.3764, 0.6825], ["O", 0.5531, 0.3722, 0.5339], ["Y", 0.4773, 0.6189, 0.7353], ["Hf", 0.4747, 0.3751, 0.1817], ["O", 0.8986, 0.6423, 0.5342], ["O", 0.8122, 0.7701, 0.7283], ["O", 0.1597, 0.1507, 0.3981], ["O", 0.4252, 0.7843, 0.2849], ["O", 0.6671, 0.548, 0.6626], ["Y", 0.1883, 0.4378, 0.2326], ["Y", 0.2515, 0.1074, 0.7209], ["Hf", 0.863, 0.7348, 0.9017], ["O", 0.9104, 0.7676, 0.3106], ["Hf", 0.4218, 0.0944, 0.958], ["O", 0.7318, 0.1363, 0.9224], ["O", 0.4617, 0.0006, 0.1147], ["O", 0.9686, 0.1479, 0.0522], ["O", 0.8395, 0.4153, 0.3846], ["Hf", 0.314, 0.7302, 0.4154], ["O", 0.8591, 0.0147, 0.5292], ["O", 0.81, 0.5701, 0.9475], ["O", 0.0785, 0.2811, 0.2004], ["O", 0.9784, 0.6225, 0.8031], ["Hf", 0.3541, 0.6696, 0.1496], ["O", 0.3595, 0.8382, 0.0574], ["O", 0.0324, 0.5777, 0.2656], ["O", 0.9187, 0.9713, 0.187], ["Hf", 0.7769, 0.2214, 0.7721], ["O", 0.3493, 0.4918, 0.1218], ["O", 0.5886, 0.5578, 0.8808], ["Hf", 0.7308, 0.4768, 0.8181], ["O", 0.1297, 0.2596, 0.6583], ["O", 0.4529, 0.7753, 0.8524], ["Hf", 0.209, 0.4079, 0.6505], ["O", 0.3326, 0.2961, 0.2525], ["O", 0.1074, 0.521, 0.5774], ["O", 0.3736, 0.1966, 0.5869], ["O", 0.7009, 0.7634, 0.9761], ["O", 0.2868, 0.9087, 0.417], ["O", 0.0059, 0.843, 0.6302], ["Hf", 0.333, 0.9361, 0.2353], ["O", 0.52, 0.0005, 0.5506], ["O", 0.1862, 0.7205, 0.7803], ["O", 0.1956, 0.4685, 0.8144], ["O", 0.5243, 0.9824, 0.8824], ["O", 0.6297, 0.1827, 0.6706], ["Hf", 0.7855, 0.2606, 0.3087], ["Hf", 0.6781, 0.0696, 0.5367], ["Hf", 0.5179, 0.9128, 0.7016], ["Hf", 0.8789, 0.9419, 0.706], ["O", 0.4103, 0.6338, 0.5338], ["O", 0.2468, 0.6727, 0.9989], ["Hf", 0.8288, 0.0248, 0.0364], ["Y", 0.9943, 0.1682, 0.5373], ["O", 0.6228, 0.3336, 0.8358], ["Hf", 0.7222, 0.421, 0.5273], ["O", 0.5234, 0.6884, 0.098], ["Hf", 0.2881, 0.8304, 0.8757], ["O", 0.9029, 0.121, 0.7231], ["O", 0.7026, 0.5819, 0.4435], ["O", 0.2065, 0.7721, 0.2346], ["Hf", 0.5483, 0.8519, 0.0213], ["O", 0.3942, 0.4408, 0.672], ["O", 0.1647, 0.7387, 0.512], ["Hf", 0.7265, 0.7073, 0.5724], ["O", 0.0818, 0.4606, 0.0418], ["O", 0.5137, 0.4727, 0.3143], ["O", 0.394, 0.2103, 0.8251], ["O", 0.8377, 0.335, 0.9141], ["O", 0.6746, 0.954, 0.1061], ["O", 0.9208, 0.1562, 0.3426], ["O", 0.2718, 0.0153, 0.9056], ["Hf", 0.4898, 0.2886, 0.6943], ["O", 0.8306, 0.3494, 0.1474], ["O", 0.0342, 0.9582, 0.3841], ["O", 0.7451, 0.1551, 0.1497], ["Hf", 0.8534, 0.9306, 0.3619], ["Hf", 0.3224, 0.1992, 0.405], ["Hf", 0.139, 0.911, 0.5174], ["O", 0.7015, 0.9694, 0.6932], ["O", 0.2794, 0.3763, 0.4598], ["O", 0.5699, 0.7631, 0.6463], ["O", 0.8852, 0.9199, 0.8978], ["O", 0.6969, 0.0411, 0.3523], ["O", 0.0029, 0.7218, 0.0238], ["Hf", 0.4201, 0.4808, 0.4584]]}, "run_times": ["r²SCAN and HSE06 on the channel's crystal in our DFT code (8 atoms): 44 s on 16 vCPUs (Intel Xeon).", "melt, quench and vibrations of the glass with PET-MAD, 6 runs (106 atoms): 2,317 to 2,906 s each on 4 vCPUs (AMD EPYC).", "r²SCAN relaxation of the glass in our DFT code, 6 runs (106 atoms): 122 to 735 s each on 16 vCPUs (AMD EPYC, Intel Xeon).", "levels of the glass in our DFT code, once with HSE06 and twice with dielectric-dependent PBE0, 6 runs (106 atoms): 489 to 1,132 s each on 16 vCPUs (AMD EPYC, Intel Xeon).", "melt and quench of the insulator on the channel with PET-MAD, 10 runs (225 atoms): 771 to 1,167 s each on 16 vCPUs (AMD EPYC, Intel Xeon).", "r²SCAN relaxation of the stack in our DFT code, 10 runs (225 atoms): 442 to 1,958 s each on 16 vCPUs (AMD EPYC, Intel Xeon)."]}